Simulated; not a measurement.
{"formula": "Ag2NiTi2Se6", "space_group": "P-31m", "property": "band gap", "method": {"name": "HSE06, without phonons or spin–orbit coupling", "program": "dft", "known_error": "In our tests on 44 magnetic insulators of 3d metals, HSE06 missed the measured gap, mostly an edge of absorption, by 0.7 eV on average, and was usually too wide."}, "notes": ["Whether the gap is direct is judged in the zone of the magnetic cell, which is twice as large as the crystal's primitive cell and folds its bands.", "HSE06 can open a false gap in a magnetic chalcogenide, pnictide or intermetallic compound of V, Cr, Fe, Co or Ni that is really a metal, or make a real gap far too wide: in one of our tests three times the measured one.", "The remaining notes are on the crystal's structure and ground state.", "r²SCAN's large moments can open a gap in a chalcogenide or pnictide of Fe, Co or Ni that is really a metal, as FeSe is, though a real gap may also be over twice as wide.", "r²SCAN can choose the wrong magnetic order, or give one to a crystal that really has none."], "structure": {"cell": {"a": 6.362, "c": 6.576}, "sites": [["Ag", "2c", "1/3", "2/3", 0], ["Ni", "1b", 0, 0, 0.5], ["Ti", "2d", "1/3", "2/3", 0.5], ["Se", "6k", 0.3259, 0, 0.2807]], "relaxed_in": "r²SCAN", "starting_structure": "a calculated one from the Alexandria database"}, "values": {"band_gap_eV": 0.71, "gap_type": "indirect", "least_direct_gap_eV": 1.07}, "ground_state": {"method": "r²SCAN", "program": "dft", "energy_above_hull_meV_per_atom": 52, "band_gap_eV": 0.29, "magnetic_order": "antiferromagnetic"}, "run_times": {"this_property": ["HSE06 single point with band energies (22 atoms, 32 k-points, bands at 3 k-points, spin-polarised): 2.5 min on 32 vCPUs (Intel Xeon).", "PBEsol+U single point (22 atoms, 12 k-points, spin-polarised): 21 s on 4 vCPUs (Intel Xeon).", "HSE06 single point (22 atoms, 32 k-points, spin-polarised): 2.7 min on 16 vCPUs (Intel Xeon).", "Together these used 2.0 vCPU-hours."]}}